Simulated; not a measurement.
{"formula": "Ca3Y3N5", "space_group": "P-1", "property": "spin–orbit splittings at the band edges", "method": {"name": "r²SCAN with spin–orbit coupling", "program": "dft", "known_error": "In our tests on 11 semiconductors with no atom heavier than tellurium, r²SCAN's split-off energies were typically 5% under the measured ones (in Carrier and Wei, arXiv:cond-mat/0403409), while its gaps are usually too narrow, and its spin splittings have had only one test against measurement (Sakano et al., arXiv:1205.3005)."}, "notes": ["The bands, and so the gap, were made self-consistent with spin–orbit coupling, with no atom moved.", "The crystal has an inversion, which with time reversal keeps every level twofold, so no band's spins are split.", "Coordinates of k are in the reciprocal axes of the conventional cell."], "caution": "The crystal's structure or ground state is in some doubt; see the notes after the results.", "values": {"r²SCAN_gap_without_the_coupling_eV": 0.34, "r²SCAN_gap_with_the_coupling_eV": 0.34, "valence_top_at": "near k = (0.08, −0.08, 0)", "conduction_bottom_at": "Γ", "valence_spin_splitting_meV": 0, "valence_spin_splitting_coefficient_α_eV_Å": 0, "conduction_spin_splitting_meV": 0, "conduction_spin_splitting_coefficient_α_eV_Å": 0}, "structure": {"cell": {"a": 6.107, "b": 7.033, "c": 9.35, "alpha": 79.06, "beta": 79.04, "gamma": 72.45}, "sites": [["Ca", "2i", 0.1988, 0.4125, 0.1056], ["Ca", "2i", 0.2309, 0.2428, 0.7426], ["Ca", "2i", 0.2626, 0.0806, 0.4099], ["Y", "2i", 0.2353, 0.7874, 0.7425], ["Y", "2i", 0.2364, 0.5879, 0.4445], ["Y", "2i", 0.2411, 0.9472, 0.0734], ["N", "2i", 0.019, 0.7559, 0.9897], ["N", "2i", 0.0218, 0.5829, 0.6634], ["N", "2i", 0.0232, 0.9109, 0.3161], ["N", "2i", 0.4875, 0.7326, 0.517], ["N", "2i", 0.4941, 0.9042, 0.8485]], "relaxed_in": "r²SCAN", "starting_structure": "a calculated one from the Alexandria database"}, "ground_state": {"method": "r²SCAN", "program": "dft", "energy_above_hull_meV_per_atom": 91, "magnetic_order": "none"}, "notes_on_the_results": {"notes": ["Without the coupling, neither edge is a threefold level that lies clear of the other bands, so no split-off energy is given.", "The remaining notes are on the crystal's structure and ground state.", "In r²SCAN, a gap as narrow as this crystal's is often half the real one, or less."]}, "run_times": {"this_property": ["r²SCAN+SOC single point with band energies (22 atoms, 48 k-points, with a search for the band edges over many further k-points): 34 s on 16 vCPUs (AMD EPYC)."]}}